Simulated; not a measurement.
{"formula": "C7H7NO5", "space_group": "P2_1/c", "property": "relaxed structure and formation energy", "method": {"name": "r²SCAN+rVV10", "program": "dft", "known_error": "On molecular and organic crystals with hydrogen in our tests, none with a Hubbard U, it put 14 formation energies 0.1 eV per atom below their measured enthalpies, and made volumes 5% too small, on average. Its competing phases and elements may have used any of our builds. Put on one zero, their energies agreed within 0.13 meV per atom in nine of ten, but about one magnetic run in fifty ended in another state."}, "notes": ["The hull is built from a list of measured and predicted phases of these elements, in the same method. Most of those were relaxed by a learned potential and then loosely by DFT, which in a few left the potential's cell as it was.", "The formation energy leaves out zero-point energy, which matters with so much hydrogen.", "The cohesive energy is relative to free atoms, and not to free molecules.", "An organic compound can lie far above the hull and still keep, since its bonds change only over high barriers.", "The groups are judged by their atoms' distances, and leave out bonds to metals.", "A label such as C1 counts that element's sites, in the structure's order.", "The formation energy is relative to graphite, H₂ molecules, O₂ molecules and N₂ molecules.", "Our list of phases has no other structure of this formula, so none was compared.", "In a crystal of molecules, the gap in r²SCAN+rVV10 was typically 35 to 45% narrower than by G₀W₀ in our tests."], "values": {"formation_energy_eV_per_atom": -0.519, "energy_above_hull_meV_per_atom": 228, "cohesive_energy_eV_per_atom": 4.99, "band_gap_eV": 3.64, "gap_is_direct": false, "least_direct_gap_eV": 3.71, "density_g_per_cm3": 1.69, "volume_Å3_per_atom": 9.1, "magnetic_order": "none", "covalent_groups_of_non_metals_per_formula_unit": {"C7H7NO5": 1}, "dimensions_of_bonding": 0, "is_polar": false, "nearest_neighbours_Å": {"H–O": 1.01, "C–H": 1.08, "C–O": 1.21, "C–N": 1.37}, "neighbours": {"C1": "2 O at 1.21 and 1.34 Å and 1 N at 1.38 Å", "C2 and C4": "1 H at 1.08 to 1.09 Å and 2 C at 1.33 to 1.49 Å (C–C–C 122 to 126°)", "C3": "2 H at 1.09 Å (110° apart), 1 O at 1.45 Å and 1 C at 1.53 Å (O–C–C 105°)", "C5": "1 O at 1.22 Å, 1 N at 1.37 Å and 1 C at 1.49 Å", "C6": "2 H at 1.09 Å (109° apart), 1 N at 1.46 Å and 1 C at 1.53 Å (N–C–C 102°)", "C7": "2 O at 1.23 and 1.31 Å (124° apart) and 1 C at 1.47 Å", "H1, H2, H3, H4, H5 and H6": "1 C at 1.08 to 1.09 Å", "H7": "1 O at 1.01 Å, facing 1 O at 1.60 Å (O–H···O 174°)", "O1, O4 and O5": "1 C at 1.21 to 1.23 Å", "O2": "2 C at 1.34 and 1.45 Å (111° apart)", "O3": "1 H at 1.01 Å and 1 C at 1.31 Å", "N": "3 C (1 at 1.37, 1 at 1.38 and 1 at 1.46 Å)"}, "lowest_mixture_of_other_formulas": [{"formula": "NH4HCO3", "space_group": "Pccn", "share_of_atoms": 0.5, "formation_energy_eV_per_atom": -0.965, "structure_is_from": "the Materials Project"}, {"formula": "C", "share_of_atoms": 0.275}, {"formula": "H2O", "space_group": "R-3", "share_of_atoms": 0.15, "formation_energy_eV_per_atom": -1.067, "structure_is_from": "the Materials Project"}, {"formula": "CO2", "space_group": "Pa-3", "share_of_atoms": 0.075, "formation_energy_eV_per_atom": -1.384, "structure_is_from": "the Materials Project"}], "energy_above_that_mixture_meV_per_atom": 228}, "structure": {"cell": {"a": 8.248, "b": 4.957, "c": 17.814, "beta": 90.97}, "sites": [["C", "4e", 0.1017, 0.2102, 0.1756], ["C", "4e", 0.1826, 0.6308, 0.0627], ["C", "4e", 0.2041, 0.1534, 0.2953], ["C", "4e", 0.226, -0.0024, 0.5005], ["C", "4e", 0.2643, 0.6059, 0.1376], ["C", "4e", 0.3034, 0.1246, 0.7586], ["C", "4e", 0.3496, 0.2106, 0.5009], ["H", "4e", 0.0902, 0.7869, 0.0597], ["H", "4e", 0.1272, 0.2318, 0.3393], ["H", "4e", 0.166, 0.5505, 0.9477], ["H", "4e", 0.2782, -0.012, 0.3166], ["H", "4e", 0.3001, 0.5624, 0.2906], ["H", "4e", 0.4293, 0.1815, 0.7502], ["H", "4e", 0.4373, 0.0029, 0.9415], ["O", "4e", 0.0121, 0.1797, 0.1219], ["O", "4e", 0.0985, 0.0498, 0.236], ["O", "4e", 0.3511, 0.1479, 0.9387], ["O", "4e", 0.3647, 0.7268, 0.6573], ["O", "4e", 0.4415, 0.2488, 0.0552], ["N", "4e", 0.2192, 0.0935, 0.6866]], "relaxed_in": "r²SCAN+rVV10", "before_relaxation": {"source": "a measured one from the Crystallography Open Database", "space_group": "P2_1/c", "cell": {"a": 8.425, "b": 5.059, "c": 18.06, "beta": 91.13}, "sites": [["C", "4e", 0.1042, 0.2141, 0.175], ["C", "4e", 0.188, 0.6235, 0.0642], ["C", "4e", 0.206, 0.15, 0.2925], ["C", "4e", 0.2278, 0.0025, 0.5033], ["C", "4e", 0.2678, 0.5978, 0.1385], ["C", "4e", 0.2985, 0.1261, 0.759], ["C", "4e", 0.3491, 0.2137, 0.5025], ["H", "4e", 0.1023, 0.739, 0.0606], ["H", "4e", 0.1468, 0.2117, 0.3346], ["H", "4e", 0.1774, 0.5437, 0.9589], ["H", "4e", 0.2769, 0.0097, 0.3088], ["H", "4e", 0.2902, 0.5339, 0.2882], ["H", "4e", 0.4096, 0.1719, 0.7541], ["H", "4e", 0.4236, 0.0481, 0.9411], ["O", "4e", 0.0182, 0.1858, 0.122], ["O", "4e", 0.0989, 0.0561, 0.2345], ["O", "4e", 0.3491, 0.1525, 0.9404], ["O", "4e", 0.3683, 0.7439, 0.6582], ["O", "4e", 0.4392, 0.2433, 0.0552], ["N", "4e", 0.2204, 0.0962, 0.6869]]}}, "measured": ["Measured at 173 K: a = 8.425 Å, b = 5.059 Å, c = 18.060 Å and β = 91.13° (Shen et al., Acta Crystallographica E, 2007; COD 2212141). The relaxed volume is 5.4% smaller. In the measured cell, the relaxed fractional coordinates put every atom but H within 0.10 Å of its measured place, and every H within 0.27 Å. A measured place of H is often rough, above all where it was found with X-rays, which hardly see H and put it too near the atom that it is bonded to."], "notes_on_the_results": {"notes": ["DFT reaches this structure both by itself and after a learned potential has taken the relaxation's first steps. No distortion of lower symmetry was looked for, except any that an order of spins or orbitals brings, so the crystal may be unstable against one.", "Its volume ends 5% smaller than in the measured structure from which it began. The calculation leaves out thermal and zero-point expansion.", "The strongest bonds, judged by their lengths, form separate C₇H₇O₅N groups, and the shortest contact between those is H–O at 1.60 Å. Between atoms other than H it is O–O at 2.61 Å.", "No moments survive from a start with parallel spins.", "The band gap is indirect, from the zone-boundary point k = (0.5, 0, 0) to Γ. The least direct gap lies at Γ. Here k is in the reciprocal axes of the conventional cell."]}, "run_times": {"relaxation_and_ground_state": ["The learned potential PET-MAD, first guess at the structure, which DFT may not use (80 atoms): 29 s on 4 vCPUs (Intel Xeon).", "r²SCAN+rVV10 single point, 2 runs (80 atoms, 12 k-points, spin-polarised): 13 to 21 s each on 16 vCPUs.", "r²SCAN+rVV10 relaxation, 4 runs (80 atoms): from 20 s (8 k-points, 11 steps) to 60 s (12 k-points, 16 steps) on 16 vCPUs (Intel Xeon), summing to 2.4 min.", "r²SCAN+rVV10 single point with band energies, 2 runs (80 atoms, 12 k-points): 18 s (bands at 27 k-points) and 33 s (bands at 47 k-points) on 16 vCPUs (Intel Xeon).", "Together these used 62 vCPU-minutes."]}}